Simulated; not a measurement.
{"series": "The ions of Hf(OEt)X, in the gas", "what_changes": "the ligand X", "about": "These values are gathered from the members' own records, and the series may have further members that aren't given here. A pair of members is compared in the methods that have both. The methods disagree on it if two put it in opposite orders, each by more than any stated margin, and it's otherwise too close to tell if one is within that margin. Signs are counted likewise. A percentage is null where the mean size is within the margin. Agreement between methods doesn't show that they're right.", "quantities": [{"quantity": "the vertical ionisation energy, in eV", "methods_and_checks": ["Single points in PySCF, in a triple-zeta basis with diffuse functions (quadruple zeta for CCSD(T)), on ωB97X-D3(BJ) structures, with a shared spin–orbit shift and, unless the value is vertical, zero-point energy. A member may never have been made. The check that follows covers only the members that are marked as within it. On 24 measured vertical ionisation energies of transition metals' compounds (d⁰ and d¹⁰ halides and oxides, metallocenes and two carbonyls), ωB97M-V is off by a mean of 0.22 eV (2.3%), which passes the limit of 5% that was set beforehand, as do its trends."], "members": [{"member": "HfCl(OEt) (X = Cl)", "ωB97M-V": 7.41, "PBE0-D3(BJ)": 7.13, "r²SCAN-D4": 7.2, "B2GP-PLYP-D3(BJ)": 7.22, "CCSD(T)": 7.39}, {"member": "Hf(NMe2)(OEt) (X = NMe2, dimethylamido)", "ωB97M-V": 6.29, "PBE0-D3(BJ)": 6.02, "r²SCAN-D4": 5.85, "B2GP-PLYP-D3(BJ)": 6.11, "CCSD(T)": 6.32}, {"member": "Hf(OEt)2 (X = OEt, ethoxo)", "ωB97M-V": 6.55, "PBE0-D3(BJ)": 6.28, "r²SCAN-D4": 6.09, "B2GP-PLYP-D3(BJ)": 6.37, "CCSD(T)": 6.56}], "agreement": {"margin": 0.05, "all methods": {"on_each_member's_sign": {"agree": 3, "disagree": 0}, "on_each_pair's_order": {"agree": 3, "disagree": 0}}, "PBE0-D3(BJ) against ωB97M-V": {"on_each_member's_sign": {"agree": 3, "disagree": 0}, "on_each_pair's_order": {"agree": 3, "disagree": 0}, "mean_difference": -0.273, "mean_absolute_difference_as_percent_of_the_mean_size": 4.0, "mean_absolute_difference_in_changes_between_members_as_percent_of_their_mean_size": 0.9}, "r²SCAN-D4 against ωB97M-V": {"on_each_member's_sign": {"agree": 3, "disagree": 0}, "on_each_pair's_order": {"agree": 3, "disagree": 0}, "mean_difference": -0.37, "mean_absolute_difference_as_percent_of_the_mean_size": 5.5, "mean_absolute_difference_in_changes_between_members_as_percent_of_their_mean_size": 22.3}, "B2GP-PLYP-D3(BJ) against ωB97M-V": {"on_each_member's_sign": {"agree": 3, "disagree": 0}, "on_each_pair's_order": {"agree": 3, "disagree": 0}, "mean_difference": -0.183, "mean_absolute_difference_as_percent_of_the_mean_size": 2.7, "mean_absolute_difference_in_changes_between_members_as_percent_of_their_mean_size": 0.9}, "CCSD(T) against ωB97M-V": {"on_each_member's_sign": {"agree": 3, "disagree": 0}, "on_each_pair's_order": {"agree": 3, "disagree": 0}, "mean_difference": 0.00667, "mean_absolute_difference_as_percent_of_the_mean_size": 0.3, "mean_absolute_difference_in_changes_between_members_as_percent_of_their_mean_size": 4.5}}}, {"quantity": "the adiabatic ionisation energy, in eV", "methods_and_checks": ["Single points in PySCF, in a triple-zeta basis with diffuse functions (quadruple zeta for CCSD(T)), on ωB97X-D3(BJ) structures, with a shared spin–orbit shift and, unless the value is vertical, zero-point energy. A member may never have been made. Each ion has the lowest form that any start reached. Other isomers weren't searched for, and may lie lower. The check that follows covers only the members that are marked as within it. On 23 measured adiabatic ionisation energies of transition metals' compounds (small oxides, carbonyls, Cp compounds and three monofluorides), ωB97M-V is off by a mean of 0.22 eV (2.9%), which passes the limit of 5% that was set beforehand, as do its trends."], "members": [{"member": "HfCl(OEt) (X = Cl)", "ωB97M-V": 6.89, "PBE0-D3(BJ)": 6.54, "r²SCAN-D4": 6.51, "B2GP-PLYP-D3(BJ)": 6.73, "CCSD(T)": 6.93}, {"member": "Hf(NMe2)(OEt) (X = NMe2, dimethylamido)", "ωB97M-V": 5.97, "PBE0-D3(BJ)": 5.69, "r²SCAN-D4": 5.46, "B2GP-PLYP-D3(BJ)": 5.8, "CCSD(T)": 6.02}, {"member": "Hf(OEt)2 (X = OEt, ethoxo)", "ωB97M-V": 6.21, "PBE0-D3(BJ)": 5.91, "r²SCAN-D4": 5.68, "B2GP-PLYP-D3(BJ)": 6.04, "CCSD(T)": 6.25}], "agreement": {"margin": 0.05, "all methods": {"on_each_member's_sign": {"agree": 3, "disagree": 0}, "on_each_pair's_order": {"agree": 3, "disagree": 0}}, "PBE0-D3(BJ) against ωB97M-V": {"on_each_member's_sign": {"agree": 3, "disagree": 0}, "on_each_pair's_order": {"agree": 3, "disagree": 0}, "mean_difference": -0.31, "mean_absolute_difference_as_percent_of_the_mean_size": 4.9, "mean_absolute_difference_in_changes_between_members_as_percent_of_their_mean_size": 7.6}, "r²SCAN-D4 against ωB97M-V": {"on_each_member's_sign": {"agree": 3, "disagree": 0}, "on_each_pair's_order": {"agree": 3, "disagree": 0}, "mean_difference": -0.473, "mean_absolute_difference_as_percent_of_the_mean_size": 7.4, "mean_absolute_difference_in_changes_between_members_as_percent_of_their_mean_size": 16.3}, "B2GP-PLYP-D3(BJ) against ωB97M-V": {"on_each_member's_sign": {"agree": 3, "disagree": 0}, "on_each_pair's_order": {"agree": 3, "disagree": 0}, "mean_difference": -0.167, "mean_absolute_difference_as_percent_of_the_mean_size": 2.6, "mean_absolute_difference_in_changes_between_members_as_percent_of_their_mean_size": 1.1}, "CCSD(T) against ωB97M-V": {"on_each_member's_sign": {"agree": 3, "disagree": 0}, "on_each_pair's_order": {"agree": 3, "disagree": 0}, "mean_difference": 0.0433, "mean_absolute_difference_as_percent_of_the_mean_size": 0.7, "mean_absolute_difference_in_changes_between_members_as_percent_of_their_mean_size": 1.1}}}, {"quantity": "the adiabatic electron affinity, in eV", "methods_and_checks": ["Single points in PySCF, in a triple-zeta basis with diffuse functions (quadruple zeta for CCSD(T)), on ωB97X-D3(BJ) structures, with a shared spin–orbit shift and, unless the value is vertical, zero-point energy. A member may never have been made. Each ion has the lowest form that any start reached. Other isomers weren't searched for, and may lie lower. The check that follows covers only the members that are marked as within it. On 36 measured adiabatic electron affinities of transition metals' compounds (mostly oxides and carbonyls, with only two halides), ωB97M-V is off by a mean of 0.20 eV (9.8%), which passes the limit of 12% that was set beforehand, as do its trends."], "members": [{"member": "HfCl(OEt) (X = Cl)", "ωB97M-V": 0.66, "PBE0-D3(BJ)": 0.8, "r²SCAN-D4": 0.77, "B2GP-PLYP-D3(BJ)": 0.68, "CCSD(T)": 0.68}, {"member": "Hf(NMe2)(OEt) (X = NMe2, dimethylamido)", "note": "Hf(NMe2)(OEt)⁻ holds its electron so weakly that more diffuse functions might bind it markedly more.", "ωB97M-V": 0.01, "PBE0-D3(BJ)": 0.17, "r²SCAN-D4": 0.37, "B2GP-PLYP-D3(BJ)": 0.01, "CCSD(T)": 0.03}, {"member": "Hf(OEt)2 (X = OEt, ethoxo)", "ωB97M-V": 0.1, "PBE0-D3(BJ)": 0.22, "r²SCAN-D4": 0.43, "B2GP-PLYP-D3(BJ)": 0.09, "CCSD(T)": 0.11}], "agreement": {"margin": 0.05, "all methods": {"on_each_member's_sign": {"agree": 2, "disagree": 0, "too_close_to_tell": 1}, "on_each_pair's_order": {"agree": 2, "disagree": 0, "too_close_to_tell": 1}}, "PBE0-D3(BJ) against ωB97M-V": {"on_each_member's_sign": {"agree": 2, "disagree": 0, "too_close_to_tell": 1}, "on_each_pair's_order": {"agree": 2, "disagree": 0, "too_close_to_tell": 1}, "mean_difference": 0.14, "mean_absolute_difference_as_percent_of_the_mean_size": 54.5, "mean_absolute_difference_in_changes_between_members_as_percent_of_their_mean_size": 6.2}, "r²SCAN-D4 against ωB97M-V": {"on_each_member's_sign": {"agree": 2, "disagree": 0, "too_close_to_tell": 1}, "on_each_pair's_order": {"agree": 3, "disagree": 0}, "mean_difference": 0.267, "mean_absolute_difference_as_percent_of_the_mean_size": 103.9, "mean_absolute_difference_in_changes_between_members_as_percent_of_their_mean_size": 38.5}, "B2GP-PLYP-D3(BJ) against ωB97M-V": {"on_each_member's_sign": {"agree": 2, "disagree": 0, "too_close_to_tell": 1}, "on_each_pair's_order": {"agree": 3, "disagree": 0}, "mean_difference": 0.00333, "mean_absolute_difference_as_percent_of_the_mean_size": 3.9, "mean_absolute_difference_in_changes_between_members_as_percent_of_their_mean_size": 4.6}, "CCSD(T) against ωB97M-V": {"on_each_member's_sign": {"agree": 2, "disagree": 0, "too_close_to_tell": 1}, "on_each_pair's_order": {"agree": 3, "disagree": 0}, "mean_difference": 0.0167, "mean_absolute_difference_as_percent_of_the_mean_size": 6.5, "mean_absolute_difference_in_changes_between_members_as_percent_of_their_mean_size": 1.5}}}, {"quantity": "the peak of the total cross section for ionisation by electrons, in Å²", "methods_and_checks": ["The binary-encounter-Bethe (BEB) model, on PySCF's Hartree–Fock orbitals with its threshold moved to DFT's ionisation energy, or on G₀W₀'s levels from ωB97X-D3(BJ). Both have core potentials beyond Ne. On 1 measured peak cross section of a transition metal's compound, BEB on Hartree–Fock's levels is off by 0.30 Å² (2.0%), but that is too few to judge."], "members": [{"member": "HfCl(OEt) (X = Cl)", "BEB on Hartree–Fock's levels": 14.5, "BEB on G₀W₀'s levels": 16.4}, {"member": "Hf(NMe2)(OEt) (X = NMe2, dimethylamido)", "BEB on Hartree–Fock's levels": 19.8, "BEB on G₀W₀'s levels": 22.5}, {"member": "Hf(OEt)2 (X = OEt, ethoxo)", "BEB on Hartree–Fock's levels": 18.5, "BEB on G₀W₀'s levels": 21.1}], "agreement": {"BEB on G₀W₀'s levels against BEB on Hartree–Fock's levels": {"on_each_member's_sign": {"agree": 3, "disagree": 0}, "on_each_pair's_order": {"agree": 3, "disagree": 0}, "mean_difference": 2.4, "mean_absolute_difference_as_percent_of_the_mean_size": 13.6, "mean_absolute_difference_in_changes_between_members_as_percent_of_their_mean_size": 15.1}}}, {"quantity": "the mean static electronic polarisability, in Å³", "methods_and_checks": ["ωB97M-V without its VV10 term, in PySCF, with all electrons in x2c-TZVPPall and diffuse functions. The polarisability is the electronic part alone, from the dipole in small static fields. The check that follows covers only the members that are marked as within it. On 16 measured polarisabilities (of hydrides, halides, three metallocenes and OsO4), ωB97M-V is off by a mean of 0.31 Å³ (3.6%), which passes the limit of 6% that was set beforehand, as do its trends."], "members": [{"member": "HfCl(OEt) (X = Cl)", "ωB97M-V": 16.2}, {"member": "Hf(NMe2)(OEt) (X = NMe2, dimethylamido)", "ωB97M-V": 21.2}, {"member": "Hf(OEt)2 (X = OEt, ethoxo)", "ωB97M-V": 20.1}]}]}